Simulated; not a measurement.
{"formula": "Ga4SnTe7", "space_group": "Pmn2_1", "property": "refractive index and optical absorption", "method": {"name": "r²SCAN+rVV10 by independent particles, moved to HSE06's gap, without excitons, local fields, phonons or spin–orbit coupling", "program": "dft", "known_error": "In our tests on 54 crystals with direct gaps over 1.2 eV, it missed the refractive index measured below the gap by 3% on average, while Abbe numbers were about a quarter too high, and absorption near the edge was often only half the measured."}, "notes": ["If p, d or f levels of Te form a band edge, spin–orbit coupling mixes them, which can brighten a weak or forbidden transition, though not one that parity forbids, and can shrink the spread between polarisations.", "The onsets share the error of HSE06's gap. In our tests on 150 semiconductors to which it gave 1 to 4 eV, HSE06 missed the measured gap by 0.3 eV on average, and was up to about 1 eV too narrow in ionic ones.", "Coordinates of k are in the reciprocal axes of the conventional cell.", "The remaining notes are on the crystal's structure and ground state.", "Without spin–orbit coupling, a narrow gap in r²SCAN+rVV10 of a compound of Sb, Te, Hg or Tl can be too wide as well as too narrow."], "caution": "Some of these results are doubtful; see the notes after them.", "structure": {"cell": {"a": 16.445, "b": 7.137, "c": 6.787}, "sites": [["Ga", "4b", 0.1252, 0.1621, 0], ["Ga", "4b", 0.2477, 0.6776, 0.0055], ["Sn", "2a", 0, 0.4601, 0.5437], ["Te", "2a", 0, 0.3727, 0.1033], ["Te", "4b", 0.1164, 0.8264, 0.135], ["Te", "4b", 0.1167, 0.1521, 0.6086], ["Te", "4b", 0.2364, 0.6772, 0.6134]], "relaxed_in": "r²SCAN+rVV10", "starting_structure": "a calculated one from the Alexandria database"}, "values": {"refractive_index_at_long_wavelengths": 3.05, "electronic_permittivity": 9.32, "refractive_index_at_589_nm": 3.87, "refractive_index_at_589_nm_by_polarisation": {"along a": 4.02, "along b": 3.71, "along c": 3.87}, "birefringence_at_long_wavelengths": 0.057, "birefringence_at_589_nm": 0.314, "abbe_number": null, "onset_of_direct_absorption_at_1_per_μm_eV": 1.8, "onset_above_band_gap_eV": 0.24, "onset_of_direct_absorption_at_10_per_μm_eV": 2.17, "direct_absorption_at_589_nm_per_μm": 6.1, "efficiency_of_an_ideal_solar_cell_0.5_μm_thick_by_direct_absorption_percent": 24.5}, "ground_state": {"method": "r²SCAN+rVV10", "program": "dft", "energy_above_hull_meV_per_atom": 33, "magnetic_order": "none"}, "notes_on_the_results": {"notes": ["Every transition is moved up by 0.43 eV, which makes the least direct gap 1.57 eV, as in HSE06. That is also its band gap, to within 0.02 eV.", "The transition across r²SCAN+rVV10's least direct gap, at the zone-boundary point k = (0, 0.5, 0), is weak: its Kane energy 2|p|²/m is 0.12 eV, as a mean over polarisations (0.00 along a, 0.00 along b and 0.35 along c). The first transition at that point whose mean Kane energy is 1 eV or more lies 1.65 eV higher.", "Some polarisation reaches 1 per μm at 1.66 eV, and at 1.98 eV all of them do, a spread of 0.32 eV. By axis, it is first reached at 1.98 eV along a, 1.84 eV along b and 1.66 eV along c.", "Up to 9 eV, the mean ε₂, smoothed by 0.1 eV, has a peak of 14 at 4.4 eV.", "Light of 589 nm lies above the direct gap, so the index there is the real part of a complex one, which we haven't tested and which can change fast with the wavelength. The mean index rises by 0.1977 from 656 to 486 nm, for an Abbe number of 14.5, which doesn't count, since the crystal absorbs at or near those wavelengths.", "Sunlight (AM1.5G) offers 27.0 mA/cm² above the band gap of 1.56 eV, of which a film 500 nm thick on a mirror, with no reflection at its front, absorbs 21.2. With only the radiative loss of a perfect absorber with that gap, a film's efficiency would be 24.5%.", "Spin–orbit coupling, which is left out, narrows the band gap by 0.15 eV, but hardly changes the least direct one.", "The remaining notes are on the crystal's structure and ground state.", "Another structure of this formula, one built by analogy with a form of Ga₄SnSe₇, in space group Pc, lies 19 meV per atom below the crystal."]}, "run_times": {"this_property": ["HSE06 single point with band energies (24 atoms, 12 k-points, bands at 8 k-points): 82 s on 32 vCPUs (Intel Xeon).", "r²SCAN+rVV10 single point with independent-particle optics (24 atoms, 24 k-points, 315 bands, k·p interpolation between the k-points): 2.8 min on 4 vCPUs (AMD EPYC).", "r²SCAN+rVV10 single point with independent-particle optics (24 atoms, 24 k-points, 1 k-point for the optics, 40 empty bands): 60 s on 16 vCPUs (Intel Xeon).", "Together these used 71 vCPU-minutes."]}}